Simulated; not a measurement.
{"formula": "KLiSiAs2", "space_group": "C2/m", "property": "effective masses", "method": {"name": "r²SCAN without spin–orbit coupling or phonons, as the bare bands' conductivity masses, averaged over each edge's carriers at 300 K", "program": "The DFT code and BoltzTraP2 26.3.1"}, "notes": ["A carrier's mass is the harmonic mean over directions.", "The distance to the next band is the least at one k-point, among the states within 0.1 eV of the edge.", "Values are capped at 50 mₑ. A heavier mass is only rough, and the interpolation's noise can make it far too light.", "Coordinates of k are in the reciprocal axes of the conventional cell."], "caution": "Some of these results are doubtful; see the notes after them.", "values": {"electron_mass_mₑ": 0.2, "electron_masses_by_direction_mₑ": {"along b": 0.087, "at 7° from c": 0.41, "at 7° from the normal to the bc plane": 0.99}, "electron_density_of_states_mass_mₑ": 0.28, "effective_density_of_conduction_states_at_300_K_per_cm3": 3.8e+18, "conduction_bottom_at": "Γ", "distance_to_the_next_conduction_band_eV": 0.77, "hole_mass_mₑ": 0.65, "hole_masses_by_direction_mₑ": {"along b": 0.27, "along a": 1.1, "normal to the ab plane": "over 50"}, "hole_density_of_states_mass_mₑ": 1.7, "effective_density_of_valence_states_at_300_K_per_cm3": 5.7e+19, "valence_top_at": "zone-boundary point k = (1, 0, −0.5)", "distance_to_the_next_valence_band_eV": 0.49}, "structure": {"cell": {"a": 13.352, "b": 3.912, "c": 10.343, "beta": 120.34}, "sites": [["K", "4i", 0.1776, 0, 0.137], ["Li", "4i", 0.3469, 0, 0.575], ["Si", "4i", 0.0259, 0, 0.6659], ["As", "4i", 0.1509, 0, 0.5688], ["As", "4i", 0.4556, 0, 0.1816]], "relaxed_in": "r²SCAN", "starting_structure": "a calculated one from the Alexandria database"}, "ground_state": {"method": "r²SCAN", "program": "dft", "energy_above_hull_meV_per_atom": 24, "magnetic_order": "none"}, "notes_on_the_results": {"notes": ["Holes, whose edge lies at the zone-boundary point k = (1, 0, −0.5): 0.27 mₑ along b, 1.09 along a and 160 normal to the ab plane, with a harmonic mean of 0.65. Their density-of-states mass, with all bands and valleys, is 1.74 mₑ. At the edge's own wavevector, the next band lies 0.58 eV lower. Among the states within 0.1 eV of the edge, that vertical distance falls to about 0.49 eV.", "The gap of these bands, 0.23 eV, is well under HSE06's with spin–orbit coupling, 0.56, so a light band's mass is probably too light.", "The remaining notes are on the crystal's structure and ground state.", "In r²SCAN, a gap as narrow as this crystal's is often half the real one, or less."], "on_the_method": {"known_error": "These bands' gap is far from HSE06's, which our tests don't cover, and a light band's mass can then be off by a factor of two or more."}}, "run_times": {"this_property": ["r²SCAN single point with band energies, 6 runs (10 atoms, 108 k-points): from 4 s (bands at 67 k-points) to 17 s (bands at 320 k-points) on 16 vCPUs, summing to 71 s.", "BoltzTraP2, band interpolation and Boltzmann transport (10 atoms, 2 bands, 601 irreducible k-points): 23 s on 4 vCPUs (AMD EPYC).", "Together these used 20 vCPU-minutes."]}}